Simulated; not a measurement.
{"material": "AgMg(110) on BN(0001) (layered boron nitride structure)", "family": "metal films on covalent crystals", "design": {"metal": "AgMg(110)", "substrate": "hBN(0001)"}, "interface": "AgMg(110) on BN(0001) (layered boron nitride structure)", "metal_structure": "caesium chloride", "model": "A clean film on a clean face, at 0 K. It is strained to a common cell with at least six of its atoms to a layer, and never to a smaller one or a multiple of that, even where the two lattices match, so it usually meets the face at many different sites. The work of adhesion is the work to part them, or twice the metal's surface energy if that is less. The contact angle follows from it by the Young–Dupré equation.", "method": "r²SCAN+rVV10 with PAW at 450 eV, in the DFT code. The learned potential PET-MAD searched for the face's reconstruction and the film's placing, and DFT relaxed the lowest that it found, with the ceramic's lower half held and the film's outer layers rigid. There is no dipole correction. Each material's crystal and surface energy, and an insulator's band edges, were calculated once beforehand, and aren't among this design's timed runs.", "check_against_measurements": {"summary": "This method failed its check. The work of adhesion was compared with published wetting, mostly read at second hand. Nearly all is of liquid drops, whose works were divided by 0.78, the median ratio of the liquids' measured tensions to the calculated surface energies. On 27 pairs, changes were 0.65 J/m² off, where 0.45 was allowed and predicting none gives 0.61, and the values were 0.7 J/m² too high on average, perhaps because the measured faces were oxidised. Changes of metal on one crystal were 0.44 off, against 0.70, and changes of crystal 0.92, against 0.36. The angle was not scored, and the height and the barrier are unchecked. Only six of the listed crystals were compared, and no film of Sb, Bi or a compound.", "properties": {}}, "warnings": ["The film is perfectly ordered, and none of its elements is let gather at a face. Its contact angle is only formal."], "work_of_adhesion_J_per_m2": 0.31, "work_to_part_J_per_m2": 0.31, "work_to_part_before_sides_relax_J_per_m2": 0.32, "work_to_part_by_PET_MAD_J_per_m2": 0.06, "given_back_as_sides_relax_J_per_m2": {"film": 0.0, "ceramic": 0.01}, "contact_angle_degrees": 136, "metal_surface_energy_J_per_m2": 1.09, "ceramic_surface_energy_mean_of_both_faces_J_per_m2": 0.2, "first_layer_above_highest_ceramic_atom_angstrom": 3.81, "first_layer_to_nearest_ceramic_atom": {"Ag–B": {"least_angstrom": 4.01, "mean_angstrom": 4.07, "film_atoms": 4, "film_atoms_near_the_least": 4, "near_means_within_angstrom": 0.35}, "Ag–N": {"least_angstrom": 3.98, "mean_angstrom": 4.11, "film_atoms": 4, "film_atoms_near_the_least": 4, "near_means_within_angstrom": 0.35}, "Mg–B": {"least_angstrom": 3.74, "mean_angstrom": 3.82, "film_atoms": 4, "film_atoms_near_the_least": 4, "near_means_within_angstrom": 0.35}, "Mg–N": {"least_angstrom": 3.69, "mean_angstrom": 3.8, "film_atoms": 4, "film_atoms_near_the_least": 4, "near_means_within_angstrom": 0.35}}, "in_the_top_angstrom_of_a_cell_of_the_bare_face": "1 N and 1 B", "area_angstrom2": 59.6, "film_principal_strains": [0.0192, -0.0442], "angle_as_laid_between_film_shortest_in_plane_bond_and_face_shortest_repeat_degrees": 10.9, "k_mesh": [4, 3, 1], "electron_barrier_with_HSE06_edges_eV": 2.82, "ceramic_HSE06_gap_on_its_mesh_eV": 5.73, "barrier_range_over_the_middle_atoms_eV": 0.07, "barrier_definition": "The bulk's HSE06 conduction edge, lined up on the electrostatic potential at the slab's middle atoms, less the slab's r²SCAN+rVV10 Fermi level. The range is the span of those atoms' line-ups. That span is between single sites of a thin, relaxed slab, and isn't the mean's error. In 173 test designs the innermost atoms alone moved the mean by at most about 0.25 eV.", "bulk_HSE06_and_r2SCAN_edges_seconds_on_16_CPUs": 17, "crystals": ["AgMg is indexed in Pm-3m, with a = 3.288 Å, as DFT relaxed it. It started from the Crystallography Open Database's entry 1509456, which PET-MAD relaxed first."], "structure_relaxed_by_PET_MAD": {"cell_angstrom": [[-1.25, 6.497, 0.0], [-8.752, -2.166, 0.0], [0.0, 0.0, 31.928]], "elements": ["B", "B", "B", "B", "B", "B", "B", "B", "B", "B", "B", "N", "N", "N", "N", "N", "N", "N", "N", "N", "N", "N", "B", "B", "B", "B", "B", "B", "B", "B", "B", "B", "B", "N", "N", "N", "N", "N", "N", "N", "N", "N", "N", "N", "B", "B", "B", "B", "B", "B", "B", "B", "B", "B", "B", "N", "N", "N", "N", "N", "N", "N", "N", "N", "N", "N", "B", "B", "B", "B", "B", "B", "B", "B", "B", "B", "B", "N", "N", "N", "N", "N", "N", "N", "N", "N", "N", "N", "Mg", "Mg", "Mg", "Mg", "Ag", "Ag", "Ag", "Ag", "Mg", "Mg", "Mg", "Mg", "Ag", "Ag", "Ag", "Ag", "Mg", "Mg", "Mg", "Mg", "Ag", "Ag", "Ag", "Ag", "Mg", "Mg", "Mg", "Mg", "Ag", "Ag", "Ag", "Ag"], "positions_angstrom": [[-6.241, 0.726, 5.502], [-7.491, 2.892, 5.502], [-3.741, 0.726, 5.502], [-4.991, 2.892, 5.502], [-6.241, 5.057, 5.502], [-1.24, 0.726, 5.502], [-2.49, 2.892, 5.502], [-3.741, 5.057, 5.502], [-7.491, -1.439, 5.502], [-8.742, 0.726, 5.502], [-1.24, 5.057, 5.502], [-7.491, 1.448, 5.5], [-8.742, 3.614, 5.5], [-4.991, 1.448, 5.5], [-6.241, 3.614, 5.5], [-6.241, -0.718, 5.5], [-2.49, 1.448, 5.5], [-3.741, 3.614, 5.5], [-3.741, -0.718, 5.5], [-8.742, -0.718, 5.5], [-1.24, 3.614, 5.5], [-2.49, 5.779, 5.5], [-7.502, 1.444, 8.813], [-8.752, 3.609, 8.813], [-5.001, 1.444, 8.813], [-6.251, 3.609, 8.813], [-6.251, -0.722, 8.813], [-2.5, 1.444, 8.813], [-3.751, 3.609, 8.813], [-3.751, -0.722, 8.813], [-8.752, -0.722, 8.813], [-1.25, 3.609, 8.813], [-2.5, 5.775, 8.813], [-6.251, 0.722, 8.813], [-7.502, 2.887, 8.813], [-3.751, 0.722, 8.813], [-5.001, 2.887, 8.813], [-6.251, 5.053, 8.813], [-1.25, 0.722, 8.813], [-2.5, 2.887, 8.813], [-3.751, 5.053, 8.813], [-7.502, -1.444, 8.813], [-8.752, 0.722, 8.813], [-1.25, 5.053, 8.813], [-6.254, 0.724, 12.334], [-7.505, 2.889, 12.336], [-3.754, 0.724, 12.334], [-5.004, 2.889, 12.336], [-6.255, 5.055, 12.333], [-1.254, 0.724, 12.34], [-2.504, 2.89, 12.338], [-3.754, 5.055, 12.333], [-7.505, -1.442, 12.336], [-8.755, 0.724, 12.34], [-1.254, 5.055, 12.337], [-7.505, 1.446, 12.336], [-8.755, 3.611, 12.337], [-5.005, 1.446, 12.333], [-6.255, 3.611, 12.34], [-6.255, -0.72, 12.333], [-2.504, 1.446, 12.339], [-3.754, 3.611, 12.335], [-3.754, -0.72, 12.332], [-8.755, -0.72, 12.342], [-1.254, 3.611, 12.339], [-2.504, 5.777, 12.337], [-7.495, 1.445, 15.862], [-8.746, 3.61, 15.881], [-4.994, 1.446, 15.872], [-6.243, 3.612, 15.874], [-6.243, -0.72, 15.87], [-2.494, 1.444, 15.889], [-3.747, 3.612, 15.892], [-3.746, -0.719, 15.88], [-8.746, -0.72, 15.888], [-1.242, 3.612, 15.887], [-2.492, 5.776, 15.881], [-6.244, 0.724, 15.858], [-7.494, 2.89, 15.878], [-3.744, 0.724, 15.875], [-4.994, 2.89, 15.868], [-6.244, 5.055, 15.866], [-1.244, 0.723, 15.882], [-2.495, 2.89, 15.913], [-3.744, 5.056, 15.894], [-7.495, -1.441, 15.894], [-8.745, 0.724, 15.873], [-1.242, 5.054, 15.863], [-2.986, 2.973, 19.364], [-7.443, 1.871, 19.346], [-2.443, -0.302, 19.352], [-6.743, -1.345, 19.35], [-4.908, 0.852, 19.534], [-0.519, 1.823, 19.546], [-5.517, 3.994, 19.524], [-1.16, 5.194, 19.52], [-5.203, 2.426, 21.814], [-0.839, 3.506, 21.781], [-4.59, -0.831, 21.781], [-0.199, 0.257, 21.821], [-2.708, 1.33, 21.731], [-7.086, 0.268, 21.74], [-3.334, 4.6, 21.735], [-7.708, 3.498, 21.717], [-3.016, 2.964, 24.103], [-7.392, 1.881, 24.103], [-2.391, -0.284, 24.103], [-6.767, -1.367, 24.103], [-4.892, 0.798, 24.103], [-0.516, 1.881, 24.103], [-5.517, 4.047, 24.103], [-1.141, 5.129, 24.103], [-5.204, 2.422, 26.428], [-0.828, 3.505, 26.428], [-4.579, -0.826, 26.428], [-0.203, 0.257, 26.428], [-2.704, 1.34, 26.428], [-7.08, 0.257, 26.428], [-3.329, 4.588, 26.428], [-7.705, 3.505, 26.428]]}, "structure_relaxed_by_DFT": {"cell_angstrom": [[-1.25, 6.497, 0.0], [-8.752, -2.166, 0.0], [0.0, 0.0, 31.928]], "elements": ["B", "B", "B", "B", "B", "B", "B", "B", "B", "B", "B", "N", "N", "N", "N", "N", "N", "N", "N", "N", "N", "N", "B", "B", "B", "B", "B", "B", "B", "B", "B", "B", "B", "N", "N", "N", "N", "N", "N", "N", "N", "N", "N", "N", "B", "B", "B", "B", "B", "B", "B", "B", "B", "B", "B", "N", "N", "N", "N", "N", "N", "N", "N", "N", "N", "N", "B", "B", "B", "B", "B", "B", "B", "B", "B", "B", "B", "N", "N", "N", "N", "N", "N", "N", "N", "N", "N", "N", "Mg", "Mg", "Mg", "Mg", "Ag", "Ag", "Ag", "Ag", "Mg", "Mg", "Mg", "Mg", "Ag", "Ag", "Ag", "Ag", "Mg", "Mg", "Mg", "Mg", "Ag", "Ag", "Ag", "Ag", "Mg", "Mg", "Mg", "Mg", "Ag", "Ag", "Ag", "Ag"], "positions_angstrom": [[-6.241, 0.726, 5.502], [-7.491, 2.892, 5.502], [-3.741, 0.726, 5.502], [-4.991, 2.892, 5.502], [-6.241, 5.057, 5.502], [-1.24, 0.726, 5.502], [-2.49, 2.892, 5.502], [-3.741, 5.057, 5.502], [-7.491, -1.439, 5.502], [-8.742, 0.726, 5.502], [-1.24, 5.057, 5.502], [-7.491, 1.448, 5.5], [-8.742, 3.614, 5.5], [-4.991, 1.448, 5.5], [-6.241, 3.614, 5.5], [-6.241, -0.718, 5.5], [-2.49, 1.448, 5.5], [-3.741, 3.614, 5.5], [-3.741, -0.718, 5.5], [-8.742, -0.718, 5.5], [-1.24, 3.614, 5.5], [-2.49, 5.779, 5.5], [-7.502, 1.444, 8.813], [-8.752, 3.609, 8.813], [-5.001, 1.444, 8.813], [-6.251, 3.609, 8.813], [-6.251, -0.722, 8.813], [-2.5, 1.444, 8.813], [-3.751, 3.609, 8.813], [-3.751, -0.722, 8.813], [-8.752, -0.722, 8.813], [-1.25, 3.609, 8.813], [-2.5, 5.775, 8.813], [-6.251, 0.722, 8.813], [-7.502, 2.887, 8.813], [-3.751, 0.722, 8.813], [-5.001, 2.887, 8.813], [-6.251, 5.053, 8.813], [-1.25, 0.722, 8.813], [-2.5, 2.887, 8.813], [-3.751, 5.053, 8.813], [-7.502, -1.444, 8.813], [-8.752, 0.722, 8.813], [-1.25, 5.053, 8.813], [-6.251, 0.724, 12.182], [-7.501, 2.889, 12.181], [-3.75, 0.724, 12.181], [-5.001, 2.889, 12.18], [-6.251, 5.055, 12.181], [-1.25, 0.724, 12.182], [-2.5, 2.889, 12.181], [-3.75, 5.055, 12.182], [-7.501, -1.442, 12.182], [-8.752, 0.724, 12.182], [-1.25, 5.055, 12.183], [-7.501, 1.446, 12.184], [-8.752, 3.611, 12.183], [-5.001, 1.445, 12.182], [-6.251, 3.611, 12.18], [-6.251, -0.72, 12.183], [-2.5, 1.446, 12.183], [-3.75, 3.611, 12.183], [-3.75, -0.72, 12.183], [-8.751, -0.72, 12.182], [-1.25, 3.611, 12.184], [-2.5, 5.776, 12.184], [-7.497, 1.446, 15.532], [-8.748, 3.612, 15.552], [-4.996, 1.448, 15.534], [-6.246, 3.612, 15.536], [-6.246, -0.718, 15.529], [-2.496, 1.446, 15.551], [-3.748, 3.614, 15.548], [-3.748, -0.718, 15.534], [-8.748, -0.718, 15.555], [-1.245, 3.613, 15.558], [-2.495, 5.779, 15.549], [-6.247, 0.726, 15.523], [-7.497, 2.89, 15.546], [-3.746, 0.725, 15.537], [-4.996, 2.891, 15.529], [-6.247, 5.056, 15.524], [-1.246, 0.725, 15.548], [-2.497, 2.891, 15.572], [-3.746, 5.057, 15.549], [-7.496, -1.44, 15.555], [-8.747, 0.725, 15.544], [-1.246, 5.056, 15.549], [-2.938, 2.991, 19.231], [-7.47, 1.855, 19.254], [-2.469, -0.316, 19.255], [-6.691, -1.345, 19.246], [-4.909, 0.914, 19.518], [-0.499, 1.767, 19.522], [-5.5, 3.927, 19.527], [-1.16, 5.24, 19.52], [-5.213, 2.417, 21.797], [-0.828, 3.506, 21.717], [-4.579, -0.824, 21.716], [-0.213, 0.252, 21.794], [-2.708, 1.347, 21.662], [-7.084, 0.248, 21.681], [-3.334, 4.576, 21.682], [-7.709, 3.51, 21.669], [-3.022, 2.962, 24.069], [-7.398, 1.879, 24.069], [-2.397, -0.286, 24.069], [-6.773, -1.369, 24.069], [-4.898, 0.796, 24.069], [-0.522, 1.879, 24.069], [-5.523, 4.045, 24.069], [-1.147, 5.128, 24.069], [-5.21, 2.421, 26.394], [-0.834, 3.503, 26.394], [-4.585, -0.828, 26.394], [-0.209, 0.255, 26.394], [-2.71, 1.338, 26.394], [-7.085, 0.255, 26.394], [-3.335, 4.586, 26.394], [-7.71, 3.503, 26.394]]}, "run_times": ["search of a film's placings with PET-MAD (120 atoms): 89 s on 16 vCPUs (Intel Xeon).", "r²SCAN+rVV10 relaxation of a slab, 5 runs (32 to 120 atoms): 39 to 317 s each on 16 vCPUs (AMD EPYC, Intel Xeon).", "r²SCAN+rVV10 levels of a slab (120 atoms): 69 s on 16 vCPUs (Intel Xeon)."]}